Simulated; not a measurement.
{"formula": "Cs2CuSb", "space_group": "Cmcm", "property": "effective masses", "method": {"name": "r²SCAN+rVV10 without spin–orbit coupling or phonons, as the bare bands' conductivity masses, averaged over each edge's carriers at 300 K", "program": "The DFT code and BoltzTraP2 26.3.1", "known_error": "In our tests against HSE06 with spin–orbit coupling, r²SCAN's mean masses were 8% off for the electrons of 12 semiconductors and 13% off for the holes of nine, which were mostly too light."}, "notes": ["A carrier's mass is the harmonic mean over directions.", "The distance to the next band is the least at one k-point, among the states within 0.1 eV of the edge.", "Coordinates of k are in the reciprocal axes of the conventional cell.", "The remaining notes are on the crystal's structure and ground state.", "The gap in r²SCAN+rVV10 is typically 20 to 30% too narrow, by our tests."], "structure": {"cell": {"a": 11.65, "b": 7.783, "c": 6.886}, "sites": [["Cs", "8g", 0.1646, 0.3262, 0.25], ["Cu", "4a", 0, 0, 0], ["Sb", "4c", 0, 0.7696, 0.25]], "relaxed_in": "r²SCAN+rVV10", "starting_structure": "a calculated one, made by putting other elements into a structure from the Materials Project or the Crystallography Open Database and relaxing it with the learned potential PET-OMat"}, "values": {"electron_mass_mₑ": 0.52, "electron_masses_by_direction_mₑ": {"along b": 0.37, "along a": 0.58, "along c": 0.73}, "electron_density_of_states_mass_mₑ": 0.9, "effective_density_of_conduction_states_at_300_K_per_cm3": 2.1e+19, "conduction_bottom_at": "zone-boundary point k = (0.5, 0.5, 0)", "distance_to_the_next_conduction_band_eV": 0.4, "hole_mass_mₑ": 2.3, "hole_masses_by_direction_mₑ": {"along a": 1.3, "along c": 2.6, "along b": 7.7}, "hole_density_of_states_mass_mₑ": 2.5, "effective_density_of_valence_states_at_300_K_per_cm3": 9.9e+19, "valence_top_at": "Γ", "distance_to_the_next_valence_band_eV": 0.39}, "ground_state": {"method": "r²SCAN+rVV10", "program": "dft", "energy_above_hull_meV_per_atom": 44, "magnetic_order": "none"}, "run_times": {"this_property": ["r²SCAN+rVV10 single point with band energies (8 atoms, 36 k-points, bands at 39 k-points): 16 s on 4 vCPUs (Intel Xeon).", "r²SCAN+rVV10 single point with band energies, 5 runs (8 atoms, 36 k-points): from 11 s (bands at 320 k-points) to 22 s (bands at 240 k-points) on 16 vCPUs, summing to 79 s.", "BoltzTraP2, band interpolation and Boltzmann transport (8 atoms, 8 bands, 675 irreducible k-points): 19 s on 4 vCPUs (AMD EPYC).", "Together these used 23 vCPU-minutes."]}}